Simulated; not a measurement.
{"formula": "La8Ge5Te", "space_group": "I-4", "property": "Bader charges", "method": {"name": "r²SCAN, with Bader's analysis of the density", "program": "our DFT code", "known_error": "In our tests on over 100 crystals, our DFT code's and VASP's mean charges of an element differed by 0.01 e in the median, and by about 0.3 e at most, in perchlorates, where our DFT code's match a calculation with all the electrons."}, "notes": ["A Bader charge is not an oxidation state: in a salt it's usually smaller, and in an alloy it also counts how the atoms share the space.", "Our own script averages the atoms' charges, and gives any maximum of the density on a bond between two like atoms of a non-metal or metalloid to those atoms.", "Electrons between the atoms, as in an electride, count as an atom's unless the density has a maximum there.", "The values leave out spin–orbit coupling."], "caution": "The crystal's structure or ground state is in some doubt; see the notes after the results.", "values": {"mean_charges_e": {"La": 1.35, "Ge": -1.88, "Te": -1.42}, "mean_basin_volumes_Å3": {"La": 25.2, "Ge": 35.7, "Te": 39.8}}, "structure": {"cell": {"a": 9.462, "c": 9.384}, "sites": [["La", "8g", 0.0659, 0.312, 0.9363], ["La", "8g", 0.0716, 0.1706, 0.3125], ["Ge", "2a", 0, 0, 0], ["Ge", "8g", 0.1293, 0.2492, 0.6243], ["Te", "2c", 0, 0.5, 0.25]], "relaxed_in": "r²SCAN", "starting_structure": "a calculated one from the Alexandria database"}, "ground_state": {"method": "r²SCAN", "program": "our DFT code", "energy_above_hull_meV_per_atom": 20, "magnetic_order": "ferromagnetic", "kind_of_order_is_decided_in_this_method": false}, "notes_on_the_results": {"notes": ["The remaining notes are on the crystal's structure and ground state.", "The magnetic order is undecided, since the lowest states are too close to rank with confidence. DFT often gives a metal weak moments that the real one lacks, so this one's may not be real."]}, "run_times": {"this_property": ["Our DFT code, r²SCAN single point with Bader charges (14 atoms, 6×6×6 k-mesh, spin-polarised): 81 s on 16 vCPUs (AMD EPYC)."]}}